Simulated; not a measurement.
{"formula": "K2NiCl6", "space_group": "Fm-3m", "property": "effective masses", "method": {"name": "r²SCAN+U+rVV10 without spin–orbit coupling or phonons, as the bare bands' conductivity masses, averaged over each edge's carriers at 300 K", "program": "The DFT code and BoltzTraP2 26.3.1", "known_error": "We have no test on the edges of a gap that may lie between d levels, whose masses depend strongly on the functional and the U."}, "notes": ["The distance to the next band is the least at one k-point, among the states within 0.1 eV of the edge.", "Spin–orbit coupling splits a degenerate valence top, and in our tests on nine cubic crystals made the holes' density-of-states mass 1.8 times lighter.", "The remaining notes are on the crystal's structure and ground state.", "In a compound of low-spin Fe, Co or Ni without moments, the gap in r²SCAN+U+rVV10 can be too wide as well as too narrow."], "caution": "Some of these results are doubtful; see the notes after them.", "structure": {"cell": {"a": 9.455}, "sites": [["K", "8c", 0.25, 0.25, 0.25], ["Ni", "4a", 0, 0, 0], ["Cl", "24e", 0.2354, 0, 0]], "relaxed_in": "r²SCAN+U+rVV10 (U = 2.4 eV on Ni)", "starting_structure": "a calculated one from the Alexandria database"}, "values": {"electron_mass_mₑ": 0.76, "electron_density_of_states_mass_mₑ": 1.5, "effective_density_of_conduction_states_at_300_K_per_cm3": 4.6e+19, "conduction_bottom_at": "X", "distance_to_the_next_conduction_band_eV": 0.76, "hole_mass_mₑ": 1.7, "hole_density_of_states_mass_mₑ": 6.7, "effective_density_of_valence_states_at_300_K_per_cm3": 4.4e+20, "valence_top_at": "Γ", "distance_to_the_next_valence_band_eV": 0.0}, "ground_state": {"method": "r²SCAN+U+rVV10", "program": "dft", "energy_above_hull_meV_per_atom": 72, "magnetic_order": "none"}, "notes_on_the_results": {"notes": ["Three bands meet at the valence top, to within 5 meV.", "The gap of these bands, 0.55 eV, is well under HSE06's with spin–orbit coupling, 1.49, but HSE06 can overstate the gaps of such compounds, so either may be the nearer."]}, "run_times": {"this_property": ["r²SCAN+U+rVV10 single point with band energies (9 atoms, 6×6×6 k-mesh, bands at 16 k-points): 9 s on 4 vCPUs (Intel Xeon).", "r²SCAN+U+rVV10 single point with band energies, 4 runs (9 atoms, 6×6×6 k-mesh): from 6 s (bands at 88 k-points) to 18 s (bands at 320 k-points) on 16 vCPUs (Intel Xeon), summing to 51 s.", "BoltzTraP2, band interpolation and Boltzmann transport (9 atoms, 7 bands, 216 irreducible k-points): 6 s on 4 vCPUs (Intel Xeon).", "Together these used 15 vCPU-minutes."]}}